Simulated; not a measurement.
{"formula": "CaMg2Bi2", "space_group": "P-3m1", "property": "lattice thermal conductivity", "of": {"temperature_K": 300}, "method": {"name": "the phonons' Boltzmann equation with three-phonon, four-phonon and isotope scattering, and wave-like tunnelling between branches, on forces from r²SCAN+rVV10", "program": "The DFT code, phono3py 4.13 and FourPhonon 1.3, with our own scripts for the force constants", "known_error": "In our test of r²SCAN near 300 K on 44 crystals that are bonded in three dimensions, it lay typically 13% above single crystals' measured values and 50% above polycrystals', and one in ten was off by a factor of 2."}, "notes": ["The conductivity is a mean over directions, for the perfect lattice as it is at 0 K, whether or not that survives to this temperature.", "The force constants were fitted to the forces in 114 randomly displaced supercells, with Born charges found by perturbation theory with r²SCAN.", "The strongest bonds set the cubic forces' share, which says little of a loosely held atom.", "The carriers' medians are weighted by the heat that each mode carries, and that of the free path needn't be the product of the other two. These medians follow whichever modes still carry the heat, so more scattering can raise them.", "Branches are counted from the lowest at each wavevector.", "The phonons' mesh has 2,601 wavevectors, and a listed mode's share of the heat is that of all its equivalent wavevectors together. The modes nearest Γ also stand for the longer waves that the mesh misses, so their shares, and those of the lowest frequencies, depend on the mesh.", "Tunnelling between branches is in the conductivity, and is left out of the shares of the heat and of the medians.", "The grains' walls are taken to scatter every phonon. The values by axis within one grain have the bulk crystal's tunnelling.", "Wavevectors q are in the reciprocal axes of the conventional cell.", "The vibrations are calculated without spin–orbit coupling, which can shift them with such heavy atoms.", "The remaining notes are on the crystal's structure and ground state.", "The ground state's two gaps alone don't show whether spin–orbit coupling has inverted the bands.", "Without spin–orbit coupling, the gap in r²SCAN+rVV10 of a compound of Pb, Bi or Po can be far wider than the real one, as it is in PbTe and Bi₂Te₃.", "With spin–orbit coupling a gap in r²SCAN+rVV10 is usually too narrow, unless the bands are inverted, so it needn't be nearer the real one than the gap without."], "structure": {"cell": {"a": 4.735, "c": 7.652}, "sites": [["Ca", "1a", 0, 0, 0], ["Mg", "2d", "1/3", "2/3", 0.3715], ["Bi", "2d", "1/3", "2/3", 0.7591]], "relaxed_in": "r²SCAN+rVV10", "starting_structure": "a measured one from the Crystallography Open Database"}, "values": {"conductivity_W_per_m_K": 5.1, "conductivity_by_axis_W_per_m_K": {"a": 5.0, "b": 5.0, "c": 5.1}, "isotopically_pure_conductivity_W_per_m_K": 5.1, "conductivity_in_100_nm_grains_W_per_m_K": 3.0, "conductivity_by_axis_within_one_100_nm_grain_W_per_m_K": {"a": 3.1, "b": 3.1, "c": 2.8}, "frequency_below_which_heat_is_carried_in_100_nm_grains_cm-1": {"50%": 45, "90%": 79}, "percent_of_heat_by_the_lowest_three_branches_in_100_nm_grains": 76, "lattice_thermal_diffusivity_mm2_per_s": 3.8, "isochoric_heat_capacity_MJ_per_m3_K": 1.33, "heat_carriers": {"median_free_path_nm": 63, "median_speed_km_per_s": 1.7, "median_lifetime_ps": 38, "percent_of_heat_capacity_that_carries_half_the_heat": 2.0}, "frequency_below_which_heat_is_carried_cm-1": {"50%": 39, "90%": 68}, "percent_of_heat_by_frequency_cm-1": {"0 to 20": 13, "20 to 30": 16, "30 to 40": 21, "40 to 50": 22, "50 to 60": 11, "60 to 70": 6, "70 to 80": 3, "80 to 90": 2, "over 90": 3}, "percent_of_heat_by_branch": {"1": 30, "2": 26, "3": 28, "4": 6, "5": 5, "6": 2, "7 to 15": 3}, "modes_that_carry_the_most_heat": [{"branch": 3, "at": "q = (0, 0, 1/9)", "equivalent_wavevectors": 2, "frequency_cm-1": 17, "speed_km_per_s": 3.4, "lifetime_ps": 350, "percent_of_heat": 3.4}, {"branch": 3, "at": "q = (0, 1/17, 1/9)", "equivalent_wavevectors": 6, "frequency_cm-1": 23, "speed_km_per_s": 3.3, "lifetime_ps": 81, "percent_of_heat": 1.8}, {"branch": 3, "at": "q = (1/17, 1/17, 0)", "equivalent_wavevectors": 6, "frequency_cm-1": 29, "speed_km_per_s": 3.3, "lifetime_ps": 88, "percent_of_heat": 1.7}, {"branch": 3, "at": "q = (1/17, 1/17, 1/9)", "equivalent_wavevectors": 12, "frequency_cm-1": 34, "speed_km_per_s": 3.3, "lifetime_ps": 43, "percent_of_heat": 1.6}, {"branch": 3, "at": "q = (1/17, 0, 0)", "equivalent_wavevectors": 6, "frequency_cm-1": 17, "speed_km_per_s": 3.6, "lifetime_ps": 50, "percent_of_heat": 1.5}, {"branch": 2, "at": "q = (1/17, 0, 1/9)", "equivalent_wavevectors": 6, "frequency_cm-1": 14, "speed_km_per_s": 2.0, "lifetime_ps": 170, "percent_of_heat": 1.5}, {"branch": 3, "at": "q = (2/17, 1/17, 0)", "equivalent_wavevectors": 12, "frequency_cm-1": 43, "speed_km_per_s": 3.0, "lifetime_ps": 53, "percent_of_heat": 1.4}, {"branch": 1, "at": "q = (1/17, 0, 1/9)", "equivalent_wavevectors": 6, "frequency_cm-1": 14, "speed_km_per_s": 1.9, "lifetime_ps": 170, "percent_of_heat": 1.3}], "heat_capacity_weighted_anharmonic_linewidth_percent_of_frequency": 1.4, "cubic_forces_at_classical_thermal_displacements_percent_of_harmonic": 21, "four_phonon_percent_of_heat_carrying_phonons_scattering": 12, "tunnelling_percent_of_conductivity": 1}, "measured": ["The measured thermal conductivity of the lattice is 2.91 W/(m K), at room temperature, by subtracting the electrons' calculated part (quoted on the web site rsc.org).", "Defects scatter too, so a real sample's value tends to lie below a perfect crystal's.", "Measured: thermal conductivity 2.9 W/(m K) (polycrystal, 302 K, less the electrons' part)."], "ground_state": {"method": "r²SCAN+rVV10", "program": "dft", "energy_above_hull_meV_per_atom": 0, "magnetic_order": "none"}, "notes_on_the_results": {"notes": ["The conductivity would be 14% higher without four-phonon scattering, and 2% lower in the relaxation-time approximation.", "Our own correction for the longest sound waves, which phono3py's mesh samples poorly, gives 7% of the conductivity.", "By the fitted force constants, the lowest optical mode at Γ is 60 cm⁻¹, moving the atoms mostly perpendicular to c, with 94% of its kinetic energy on Bi; and the lowest mode of the waves that double the cell, at L, is 39 cm⁻¹, moving the atoms mostly perpendicular to c, with 86% of its kinetic energy on Bi. Under 40 cm⁻¹ the fit can be off by tens of cm⁻¹, and can hide a weak instability.", "A separate calculation of its harmonic spectrum, by frozen waves, found no imaginary mode at its own wavevectors."]}, "run_times": {"this_property": ["Drawing of randomly displaced supercells: 1 s on 4 vCPUs (AMD EPYC).", "r²SCAN+rVV10 single point, 102 runs: from 9 s (20 atoms, 2×2×2 k-mesh) to 1.7 min (30 atoms, 18 k-points) on 4 vCPUs, summing to 37 min.", "r²SCAN+rVV10 single point, 16 runs: from 6 s (30 atoms, 8 k-points) to 22 s (20 atoms, 16 k-points) on 16 vCPUs, summing to 3.3 min.", "r²SCAN DFPT permittivity and Born charges with their ground state (5 atoms, 196 k-points, further k-points of its own for the field's response): 2.6 min on 16 vCPUs (Intel Xeon).", "phono3py and FourPhonon, phonon Boltzmann transport with three-phonon scattering and randomly sampled four-phonon processes, after a fit of force constants to given forces (5 atoms, 2,601 three-phonon q-points): 3.6 min on 16 vCPUs (AMD EPYC).", "Together these used 5.0 vCPU-hours."]}}